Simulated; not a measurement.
{"formula": "TlEr2Cu3S5", "space_group": "Cmcm", "property": "band gap", "method": {"name": "HSE06, without phonons or spin–orbit coupling, but for the values that name the coupling", "program": "our DFT code", "known_error": "In our tests on 80 compounds of Cu or Ag, HSE06 missed the measured gap by 0.35 eV on average, and was usually too narrow."}, "notes": ["Real 4f levels can lie within the gap, and absorb light below it.", "Coordinates of k are in the reciprocal axes of the conventional cell.", "The remaining notes are on the crystal's structure and ground state.", "Er is calculated as trivalent, with its 4f electrons held in the core, so their moment and levels are left out. Its PAW file is pslibrary's, regenerated with an added f projector that was set by agreement with VASP.", "The ground state's values with spin–orbit coupling are our DFT code's without it, plus the changes that VASP finds in r²SCAN, since our DFT code can't add it with our PAW files that hold 4f electrons in the core."], "values": {"band_gap_eV": 2.31, "gap_type": "indirect", "valence_top_at": "Γ", "conduction_bottom_at": "zone-boundary point k = (0, 1, 0)", "least_direct_gap_eV": 2.61, "least_direct_gap_at": "Γ", "band_gap_with_spin_orbit_eV": 2.21, "least_direct_gap_with_spin_orbit_eV": 2.59}, "structure": {"cell": {"a": 3.896, "b": 13.742, "c": 16.3}, "sites": [["Tl", "4c", 0, 0.0697, 0.25], ["Er", "8f", 0, 0.1922, 0.5935], ["Cu", "4c", 0, 0.3527, 0.25], ["Cu", "8f", 0, 0.4172, 0.5376], ["S", "4c", 0, 0.7606, 0.25], ["S", "8f", 0, 0.1673, 0.0699], ["S", "8f", 0, 0.4386, 0.1143]], "relaxed_in": "r²SCAN", "starting_structure": "a calculated one from the Materials Project"}, "ground_state": {"method": "r²SCAN", "program": "our DFT code", "energy_above_hull_meV_per_atom": 0, "band_gap_eV": 1.65, "band_gap_with_spin_orbit_eV": 1.55, "magnetic_order_without_4f_moments": "none"}, "notes_on_the_results": {"notes": ["The gap with spin–orbit coupling is HSE06's, less the 0.10 eV that the coupling takes from the gap in VASP's r²SCAN on this structure. That is only an estimate. The least direct gap with it is estimated in the same way. The coupling can't be added in our DFT code, since our PAW files with 4f electrons in the core are only scalar-relativistic."]}, "run_times": {"this_property": ["Our DFT code, HSE06 single point with band energies (22 atoms, 24 k-points, bands at 4 k-points): 4.5 min on 16 vCPUs (AMD EPYC)."]}}